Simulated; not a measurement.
{"formula": "Sn3As4", "space_group": "P-43m", "property": "Seebeck coefficient against doping and temperature", "of": {"carriers": "electrons"}, "method": {"name": "Boltzmann equation at a constant relaxation time, on r²SCAN's bands with spin–orbit coupling and without rVV10", "program": "The DFT code and BoltzTraP2 26.3.1", "known_error": "In our tests on 18 doped crystals with gaps under 1 eV in r²SCAN, it missed 76 measured coefficients by 24 μV/K in the median, and nine in ten by under 100."}, "notes": ["BoltzTraP2 interpolated the bands from 212 k-points that symmetry leaves distinct, and misses further points near the edges by about 2 meV.", "Each mass is that of one parabolic band with as many electrons and the same conductivity or Seebeck coefficient. Those are of the electrons alone, and count the undoped crystal's own among them.", "While one sign of carrier conducts, the coefficient depends on how the relaxation time changes with energy, and not on its length. The second set of values has scattering in proportion to the density of states, which in doped crystals missed measurements by more, nearly always falling short, and sometimes had the wrong sign.", "Doping only moves the Fermi level in the static crystal's bands, which is crude at 10²¹ per cm³. Phonon drag and polarons are left out, and whether the crystal can be so doped or so heated isn't calculated."], "caution": "Some of these results are doubtful; see the notes after them.", "structure": {"cell": {"a": 5.777}, "sites": [["Sn", "3c", 0, 0.5, 0.5], ["As", "4e", 0.2141, 0.2141, 0.2141]], "relaxed_in": "r²SCAN+rVV10", "starting_structure": "a calculated one from the Materials Project"}, "values": {"net_doping_per_cm3": [1e+18, 1e+19, 1e+20, 1e+21], "seebeck_coefficient_microvolt_per_K": {"300 K": [-412, -234, -92, -36], "600 K": [-536, -342, -170, -70], "900 K": [-376, -409, -231, -100]}, "seebeck_coefficient_with_scattering_by_density_of_states_microvolt_per_K": {"300 K": [-274, -126, -48, -13], "600 K": [-424, -238, -93, -25], "900 K": [-439, -307, -138, -38]}, "conductivity_over_relaxation_time_1e18_per_ohm_m_s": {"300 K": [0.097, 0.94, 8.8, 69], "600 K": [0.089, 0.88, 8.4, 67], "900 K": [0.15, 0.82, 7.8, 65]}, "undoped_seebeck_coefficient_microvolt_per_K": {"600 K": -258, "900 K": -170}, "undoped_seebeck_coefficient_with_scattering_by_density_of_states_microvolt_per_K": {"600 K": -658, "900 K": -436}, "undoped_conductivity_over_relaxation_time_1e18_per_ohm_m_s": {"600 K": 0.0038, "900 K": 0.11}, "undoped_carriers_of_each_sign_per_cm3": {"600 K": 3e+16, "900 K": 9e+17}, "fermi_level_above_the_conduction_band_bottom_eV": {"300 K": [-0.04, 0.03, 0.14, 0.41], "600 K": [-0.16, -0.04, 0.11, 0.4], "900 K": [-0.28, -0.13, 0.07, 0.38]}, "conductivity_mass_in_electron_masses": {"300 K": [0.29, 0.3, 0.32, 0.41], "600 K": [0.32, 0.32, 0.34, 0.42], "900 K": [0.35, 0.35, 0.36, 0.43]}, "seebeck_mass_in_electron_masses": {"300 K": [0.53, 0.6, 0.71, 1.2], "600 K": [0.7, 0.71, 0.8, 1.2], "900 K": [0.83, 0.84, 0.9, 1.2]}, "highest_power_factor_over_relaxation_time_1e10_W_per_m_K2_s": {"300 K": 9.2, "600 K": 33, "900 K": 66}, "doping_at_that_power_factor_per_cm3": {"300 K": 7e+20, "600 K": 8e+20, "900 K": 1e+21}, "seebeck_coefficient_at_that_power_factor_microvolt_per_K": {"300 K": -44, "600 K": -79, "900 K": -100}, "with_a_coefficient_of_at_least_100_microvolt_per_K": {"highest_power_factor_over_relaxation_time_1e10_W_per_m_K2_s": {"300 K": 7.6, "600 K": 31}, "doping_at_that_power_factor_per_cm3": {"300 K": 7e+19, "600 K": 4e+20}, "seebeck_coefficient_at_that_power_factor_microvolt_per_K": {"300 K": -114, "600 K": -101}}, "gap_of_these_bands_eV": 0.83}, "ground_state": {"method": "r²SCAN+rVV10", "program": "dft", "energy_above_hull_meV_per_atom": 14, "magnetic_order": "none"}, "notes_on_the_results": {"notes": ["The undoped crystal's own electrons and holes change the coefficient by 10 μV/K or more up to 10¹⁸ per cm³ at 900 K, and the second set's often at heavier doping and lower temperature too. Those values hang on the gap, and on giving electrons and holes the same relaxation time. r²SCAN usually makes a gap too narrow. HSE06 gives these bands a gap of 1.09 eV.", "The bands have a gap of 0.83 eV, against a gap of 0.85 eV without spin–orbit coupling.", "Within 0.3 eV of their bottom, the conduction bands have minima at Γ (one valley), at Γ (one valley, shared by 2 bands, 0.04 eV higher), at R (one valley, shared by 2 bands, 0.21 eV higher) and at R (one valley, 0.29 eV higher). Valleys with a barrier of under 15 meV between them count as one.", "The undoped values hang on the gap, and the coefficient above all on the assumption that electrons and holes have the same relaxation time. At 600 K they hold only for a perfect crystal, since a real one's defects can outnumber so few carriers. At 300 K the gap is too wide for the sums to give them.", "The highest power factor is sought among the dopings of 10¹⁷ to 10²¹ per cm³ that give the coefficient the carriers' own sign, and leave the Fermi level within 0.5 eV of the gap. At 900 K it is still rising at one of those limits. At 300 and 600 K its coefficient is under 100 μV/K in size, so the carriers' own conduction of heat would leave a poor thermoelectric.", "The remaining notes are on the crystal's structure and ground state.", "At its size, the gap in r²SCAN+rVV10 is typically 20 to 40% too narrow, by our tests, and can be under half the real one."]}, "run_times": {"this_property": ["r²SCAN single point, 2 runs (7 atoms): 6 s (54 k-points) and 8 s (256 k-points) on 4 vCPUs (AMD EPYC).", "r²SCAN single point with band energies, 3 runs (7 atoms, 108 k-points): from 7 s (bands at 9 k-points) to 11 s (bands at 49 k-points) on 4 vCPUs (AMD EPYC), summing to 25 s.", "r²SCAN+SOC single point with band energies, 3 runs (7 atoms, 5×5×5 k-mesh): from 9 s (bands at 19 k-points) to 37 s (bands at 131 k-points) on 16 vCPUs (AMD EPYC), summing to 60 s.", "r²SCAN+SOC single point with band energies (7 atoms, 5×5×5 k-mesh, bands at 8 k-points): 19 s on 4 vCPUs (AMD EPYC).", "BoltzTraP2, band interpolation and Boltzmann transport (7 atoms, 22 bands, 212 irreducible k-points): 11 s on 4 vCPUs (Intel Xeon).", "BoltzTraP2, band interpolation and search for valleys (7 atoms, 22 bands, 212 irreducible k-points): 12 s on 4 vCPUs (Intel Xeon).", "Together these used 21 vCPU-minutes."]}}